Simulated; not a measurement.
{"formula": "FeCrV2O8", "space_group": "C2/m", "property": "magnetic ground state among collinear orders", "method": {"name": "r²SCAN+U (U = 2.5 eV on Fe, 1 eV on Cr and 1 eV on V)", "program": "dft", "known_error": "On oxides and halides with a U in our tests, it told rightly whether a magnet has a net moment or is an antiferromagnet in 158 of 184, missed measured ordered moments by 0.3 μB on average, and gave an order to 10 of 11 that really have none. Its competing phases and elements may have used any of our builds. Put on one zero, their energies agreed within 0.13 meV per atom in nine of ten, but about one magnetic run in fifty ended in another state."}, "notes": ["The moments are spins alone, and a site's is that within a sphere whose radius is about 0.4 of its atom's shortest bond.", "A label such as V1 counts that element's sites, in the structure's order.", "In our tests on oxides, the gap in r²SCAN with a U missed measured ones by 0.5 eV on average, and was about as often too wide as too narrow."], "caution": "Some of these results are doubtful; see the notes after them.", "structure": {"cell": {"a": 9.835, "b": 8.968, "c": 6.816, "beta": 107.23}, "sites": [["Fe", "4g", 0, 0.1866, 0], ["Cr", "4i", 0.2029, 0, 0.3583], ["V", "4h", 0, 0.2523, 0.5], ["V", "4i", 0.2719, 0, 0.8994], ["O", "4i", 0.1415, 0, 0.0428], ["O", "4i", 0.2073, 0, 0.6411], ["O", "8j", 0.0455, 0.1516, 0.3024], ["O", "8j", 0.1364, 0.3429, 0.0251], ["O", "8j", 0.1446, 0.3537, 0.6084]], "relaxed_in": "r²SCAN+U (U = 2.5 eV on Fe, 1 eV on Cr and 1 eV on V)", "starting_structure": "a calculated one from the Open Quantum Materials Database"}, "values": {"magnetic_order": "antiferromagnetic", "kind_of_order_is_decided_in_this_method": true, "net_moment_μB_per_formula_unit": 0.0, "site_moments_μB": {"Fe": [3.92, -3.92], "Cr": [2.33, -2.33], "V1": [0.05, -0.05], "O3": [0.08, -0.08], "O4": [0.09, -0.09], "O5": [0.03, -0.03]}, "list_of_orders": [{"order": "the ground state's order (spins opposed in half of the Cr–Fe pairs at 3.14 Å, half of the Cr–Cr pairs at 4.86 Å and all at 4.93 Å)", "energy_meV_per_magnetic_atom": -11.9}, {"order": "Cr opposed to Fe (spins opposed in all of the Cr–Fe pairs at 3.14 Å, none of the Cr–Cr pairs at 4.86 Å and none at 4.93 Å)", "energy_meV_per_magnetic_atom": -10.4}, {"order": "spins opposed in half of the Cr–Fe pairs at 3.14 Å, half of the Cr–Cr pairs at 4.86 Å and none at 4.93 Å", "energy_meV_per_magnetic_atom": -9.7}, {"order": "parallel spins", "energy_meV_per_magnetic_atom": 0}]}, "ground_state": {"method": "r²SCAN+U", "program": "dft", "energy_above_hull_meV_per_atom": 15}, "notes_on_the_results": {"notes": ["By their coarse meshes of k-points, the list's energies can be several meV off.", "Spins are opposed in half of the Cr–Fe pairs at 3.14 Å and in all of the Fe–Fe pairs at 3.35 Å. The spins form (1 1 −2) layers 1.0 to 1.2 Å apart, three up and three down.", "This is the lowest state found from 23 collinear starts. The list's distances and energies, per Fe or Cr atom, are from rougher runs with fewer k-points, on the structure relaxed from parallel spins. With the two compared states relaxed and with the full k-points, this state lies 12.3 meV per Fe or Cr atom below parallel spins. The list leaves out further states, from −8.9 up."]}}